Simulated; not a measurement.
{"formula": "TiPdP", "space_group": "Pnma", "property": "magnetic ground state among collinear orders", "method": {"name": "r²SCAN", "program": "dft", "known_error": "On metals with no moment on V to Ni or in an f shell in our tests, it told rightly whether a magnet has a net moment or is an antiferromagnet in 4 of 7, gave moments to 7 of 18 that have no magnetic order, and made weak magnets' moments several times too large. Its competing phases and elements may have used any of our builds. Put on one zero, their energies agreed within 0.13 meV per atom in nine of ten, but about one magnetic run in fifty ended in another state."}, "notes": ["The moments are spins alone, and a site's is that within a sphere whose radius is about 0.4 of its atom's shortest bond.", "The polarisation is averaged over about 0.1 eV.", "r²SCAN can give a metal moments that are too large, or that the real one lacks, and can choose the wrong order."], "caution": "Some of these results are doubtful; see the notes after them.", "structure": {"cell": {"a": 6.268, "b": 3.743, "c": 7.351}, "sites": [["Ti", "4c", 0.0333, 0.25, 0.1701], ["Pd", "4c", 0.1445, 0.25, 0.5647], ["P", "4c", 0.2452, 0.25, 0.8747]], "relaxed_in": "r²SCAN", "starting_structure": "a calculated one from the Alexandria database"}, "values": {"magnetic_order": "ferromagnetic", "kind_of_order_is_decided_in_this_method": false, "net_moment_μB_per_formula_unit": 0.81, "magnetisation_T": 0.22, "site_moments_μB": {"Ti": 0.58, "Pd": 0.08}, "spin_polarisation_at_fermi_level_percent": 9, "list_of_orders": [{"order": "parallel spins", "energy_meV_per_magnetic_atom": 0}, {"order": "spins opposed in none of the Ti–Ti pairs at 3.15 Å, half at 3.35 Å and none at 3.74 Å (0.4 μB on Ti)", "energy_meV_per_magnetic_atom": 4.1}, {"order": "spins opposed in none of the Ti–Ti pairs at 3.15 Å, all at 3.35 Å and none at 3.74 Å (0.4 μB on Ti)", "energy_meV_per_magnetic_atom": 5.1}, {"order": "spins opposed in half of the Ti–Ti pairs at 3.15 Å, all at 3.35 Å and all at 3.74 Å (0.2 μB on Ti)", "energy_meV_per_magnetic_atom": 11.8}]}, "ground_state": {"method": "r²SCAN", "program": "dft", "energy_above_hull_meV_per_atom": 12}, "notes_on_the_results": {"notes": ["By their coarse meshes of k-points, the list's energies can be several meV off.", "The magnetic order is undecided, since the lowest states are too close to rank with confidence. One of them has opposed spins and no net moment, and the values are for another.", "This is the lowest state found from 14 collinear starts. The list's distances and energies, per Ti, are from rougher runs with fewer k-points, on the structure relaxed from parallel spins. With the two compared states relaxed and with the full k-points, the best other state (spins opposed in none of the pairs at 3.15 Å, all at 3.35 Å and none at 3.74 Å) lies 1.2 meV per Ti higher. The list leaves out further states, from +11.8 up."]}}